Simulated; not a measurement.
{"material": "amorphous Si₅₈Mg₂₂Ta₂₀ oxynitride with 23% N", "family": "silicate, aluminate and oxynitride glasses", "design": {"Al": 0, "Mg": 22, "Sr": 0, "La": 0, "Y": 0, "Sc": 0, "Ta": 20, "Ti": 0, "nitrogen": 23}, "nominal_atomic_percent": {"Si": 21.59, "Mg": 8.19, "Ta": 7.45, "O": 48.33, "N": 14.44}, "method": "A learned potential (a NEP fitted to r²SCAN) cooled 16 melts of about 401 atoms from 3917 K at 7 K/ps in LAMMPS. Anions were kept from pairing in the melts, and any percentage of N in the name is of the anions. The densities and neighbours are the potential's, at 300 K, over the 16 that stayed amorphous. The mean coordination counts the anions around a cation, which lie within 2.7 Å of Mg, 2.1 Å of Si and 2.6 Å of Ta, or 0.1 Å more for nitrogen. The neighbours are counted in the same way. The rest are means over small cells, which the potential quenched faster. r²SCAN in the DFT code relaxed the atoms without spin, in a cell whose volume the potential had set, and HSE06 was run on the result. A gap lies between a cell's highest filled and lowest empty levels at Γ, so tail and defect states count. The formation energy is from the elements' crystals and O₂ and N₂ molecules, with no correction. The quench is many orders of magnitude faster than any real melt's, and the glass has no hydrogen or pores, so a deposited film may be denser or lighter. This composition may crystallise, unmix or lose nitrogen when it is really melted.", "check_against_measurements": {"summary": "This method's density was compared with 56 measurements on bulk silicate, aluminate and oxynitride glasses, of which 23 were new after the potential's last refit. It was 4% low on average and 11% low at worst, in the only glass with Ta, and a change between two glasses was off by 3.7% (root mean square). Only one glass had Ti, and every one with nitrogen also had Mg, Sr, Sc, Y or La. The number density is the same quantity over the known mean mass, so it has the same errors. No deposited film was compared, and nor was any gap, formation energy or coordination number.", "properties": {"density": {"bar": "met", "least_change_taken_as_resolved": "8%"}, "number density": {"bar": "met", "least_change_taken_as_resolved": "8%"}}}, "density_g_per_cm3": {"mean": 3.861, "standard_error": 0.013}, "atoms_per_nm3": {"mean": 74.286, "standard_error": 0.259}, "mean_coordination": {"mean": 4.389, "standard_error": 0.008}, "formation_energy_ev_per_atom": {"mean": -2.434, "standard_error": 0.005}, "r2scan_gap_ev": {"mean": 2.923, "standard_error": 0.064}, "hse06_gap_ev": {"mean": 3.862, "standard_error": 0.061}, "each_glass_density_g_per_cm3": [3.866, 3.877, 3.815, 3.857, 3.872, 3.853, 3.794, 3.949, 3.907, 3.896, 3.843, 3.9, 3.763, 3.837, 3.802, 3.938], "neighbours": {"Mg": {"O": {"number": 3.827, "distance_angstrom": 2.092}, "N": {"number": 0.821, "distance_angstrom": 2.179}}, "Si": {"O": {"number": 2.885, "distance_angstrom": 1.639}, "N": {"number": 1.12, "distance_angstrom": 1.719}}, "Ta": {"O": {"number": 3.429, "distance_angstrom": 2.002}, "N": {"number": 1.789, "distance_angstrom": 2.014}}}, "small_cells": {"asked": 6, "relaxed": 6, "with_hse06": 6, "whose_relaxation_ended_early": 0, "with_crystalline_order": 0}, "run_times": ["a learned potential's quench at 7 K/ps in LAMMPS, 4 melts to a run, 4 runs (400 to 403 atoms): 3,202 to 3,856 s each on 4 vCPUs (AMD EPYC).", "a learned potential's quench of 6 small cells in LAMMPS (83 atoms): 223 s on 4 vCPUs (AMD EPYC).", "r²SCAN relaxation, 6 runs (81 to 83 atoms): 45 to 80 s each on 16 vCPUs (Intel Xeon).", "r²SCAN single point, 6 runs (81 to 83 atoms): 7 to 13 s each on 16 vCPUs (Intel Xeon).", "HSE06 single point, 6 runs (81 to 83 atoms): 16 to 41 s each on 16 vCPUs (Intel Xeon)."]}